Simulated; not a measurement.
{"formula": "ScGa", "space_group": "Cmcm", "property": "surface energy and work function", "of": {"face": "(0 0 1)", "termination": "ScGa, with ScGa at 1.94 Å beneath it as cut"}, "method": {"name": "r²SCAN on a slab", "program": "dft", "known_error": "In our r²SCAN tests, work functions were 0.2 eV too low on average and up to 0.7 (37 faces of 16 crystals), and five elements' mean surface energies within 21% of measurement; compounds' are untested."}, "notes": ["The surface stress is rough: in our test on one face of a metal, it went from 0.8 to 1.9 N/m with the mesh and the thickness.", "The slab is bare and stoichiometric. A learned potential (PET-OMat) chose its cut and starting positions, from which r²SCAN relaxed it. A reconstruction may have been missed, and no other thickness was tried."], "caution": "Some of these results are doubtful; see the notes after them.", "values": {"surface_energy_J_per_m2": 1.53, "work_function_eV": 3.72, "tensile_surface_stress_averaged_over_directions_N_per_m": 1.0, "outer_atoms_move_out_from_slab_middle_A": {"Sc": -0.12, "Ga": -0.01}}, "structure": {"cell": {"a": 4.039, "b": 10.174, "c": 3.876}, "sites": [["Sc", "4c", 0, 0.1381, 0.25], ["Ga", "4c", 0, 0.4199, 0.25]], "relaxed_in": "r²SCAN", "starting_structure": "a measured one from the Crystallography Open Database", "slab": {"atoms": 12, "thickness_A": 11.6, "surface_cell": {"a": 4.04, "b": 5.47, "gamma": 68.3}}}, "ground_state": {"method": "r²SCAN", "program": "dft", "energy_above_hull_meV_per_atom": 0, "magnetic_order": "ferromagnetic", "kind_of_order_is_decided_in_this_method": false}, "notes_on_the_results": {"notes": ["The slab loses the crystal's weak moments, of up to 0.10 μB, so its energy is counted from the crystal without them. A run can lose moments even where they would lower its energy, so a slab with moments may be lower.", "The cut breaks 19.5 Sc–Ga (2.86 Å), 14.6 Sc–Sc (3.41 to 3.61 Å) and 4.9 Ga–Ga (2.53 Å) bonds per nm², for the two new faces together.", "The remaining notes are on the crystal's structure and ground state.", "Learned potentials relaxed some other structures of this formula and put them higher, and DFT didn't calculate them, so one may still be lower.", "The magnetic order is undecided, since the lowest states are too close to rank with confidence. DFT often gives a metal weak moments that the real one lacks, so this one's may not be real."]}, "run_times": {"this_property": ["The learned potential PET-OMat, first guess at the structure, which DFT may not use (4 atoms): 9 s on 4 vCPUs (AMD EPYC).", "The learned potential PET-OMat, screening and relaxations of candidate slabs, 3 runs (at most 96 atoms): from 18 s (1 face) to 72 s (13 faces) on 16 vCPUs (AMD EPYC), summing to 1.9 min.", "r²SCAN relaxation in a fixed cell, 6 runs (12 atoms, spin-polarised, cell with vacuum): from 20 s (90 k-points, 3 steps) to 47 s (70 k-points, 5 steps) on 16 vCPUs (AMD EPYC), summing to 3.6 min.", "r²SCAN single point, 7 runs: from 14 s (12 atoms, 140 k-points, cell with vacuum) to 39 s (12 atoms, 196 k-points, spin-polarised, cell with vacuum) on 16 vCPUs (AMD EPYC), summing to 3.1 min.", "r²SCAN single point, 2 runs (4 atoms): 18 s (3,332 k-points) and 23 s (2,520 k-points) on 4 vCPUs (AMD EPYC).", "Together these used 2.3 vCPU-hours.", "These runs were for 4 cuts of its faces together."]}}